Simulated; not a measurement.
{"formula": "BaZnP2O7", "space_group": "P-1", "property": "the electronic and static permittivities, Born charges and optical vibrations at Γ", "method": {"name": "the dielectric response, starting from the crystal as relaxed in r²SCAN", "program": "our DFT code", "run_in": "r²SCAN", "as_run": ["Our DFT code calculated the response to a field and the vibrations at Γ by perturbation theory in r²SCAN, for the relaxed crystal."], "by_quantity": ["birefringence: r²SCAN, of the electrons alone, at long wavelengths; in size", "refractive index: r²SCAN, of the electrons alone, at long wavelengths"], "in_general": "Perturbation theory gives the electronic permittivity and, except in most magnets, the Born charges. Where it can't take the ground state's functional, another stands in. Harmonic vibrations give the ions' part. Against measurements, r²SCAN's electronic permittivity was typically 5% off (HSE06's 2%), at worst 31% high or 66% low, and the top frequency 3%. Across 120 crystals, r²SCAN's static permittivity was typically 4% off below 20, and 21% above. Our DFT code gives the electrons' response and force constants. A repeat uses VASP. Our own scripts take slopes where runs give only forces or Berry phases, impose symmetry and sum rules, find the modes, and apply Gonze and Lee's formulas."}, "notes": ["Our DFT code calculated the response to a field and the vibrations at Γ by perturbation theory in r²SCAN, for the relaxed crystal."], "values": {"electronic_permittivity": 2.84, "static_permittivity": 8.8, "refractive_index": 1.686, "birefringence": 0.047, "lowest_optical_vibration_at_Γ_in_cm⁻¹": 55, "highest_vibration_at_Γ_without_the_longitudinal_shift_in_cm⁻¹": 1220, "highest_vibration_at_Γ_with_the_longitudinal_shift_in_cm⁻¹": 1260}, "structure": {"cell": {"a": 5.311, "b": 7.357, "c": 7.595, "alpha": 102.57, "beta": 92.5, "gamma": 94.11}, "sites": [["Ba", "2i", 0.2018, 0.2765, 0.4317], ["Zn", "2i", 0.2007, 0.1119, 0.8946], ["P", "2i", 0.2972, 0.7689, 0.2855], ["P", "2i", 0.2949, 0.6887, 0.8998], ["O", "2i", 0.0677, 0.8857, 0.2974], ["O", "2i", 0.1112, 0.8447, 0.9061], ["O", "2i", 0.2153, 0.5218, 0.7534], ["O", "2i", 0.2702, 0.6275, 0.0901], ["O", "2i", 0.2951, 0.6521, 0.426], ["O", "2i", 0.4315, 0.2311, 0.1031], ["O", "2i", 0.4559, 0.1087, 0.7033]], "relaxed_in": "r²SCAN", "starting_structure": "a measured one from the Crystallography Open Database"}, "notes_on_the_results": {"notes": ["Electronic permittivity ε∞, with the ions held: principal values of 2.76, 2.86 and 2.91, with a mean of 2.84. Well below the gap and above the vibrations, the mean gives a refractive index of 1.686, and the birefringence is 0.047.", "Born charges in e, as means over directions, with their range over an element's sites: Ba +2.79, Zn +2.26, P +3.41 to +3.46, O −1.79 to −1.63.", "Static permittivity, with the ions free and the cell held: principal values of 6.96, 8.89 and 10.5, with a mean of 8.77. Of the 5.93 that the ions add to the mean, 0.98 comes from the vibration at 141 cm⁻¹ (kinetic energy 43% O, 35% Ba and 13% P), 0.91 from that at 71 cm⁻¹ (48% Ba, 25% O and 20% Zn) and 0.79 from that at 116 cm⁻¹ (64% O, 16% Zn and 14% P). The polar vibrations' mean frequency, weighted by what each adds and taken over inverse squares, is 122 cm⁻¹.", "Optical vibrations at Γ, without the longitudinal shift, run from 55 to 1220 cm⁻¹, and number 63. The lowest one's kinetic energy is 42% Ba, 26% Zn and 23% O, and the highest one's 57% O and 43% P. With the field that a long polar wave brings, the highest frequency in any direction is 1260 cm⁻¹."]}, "run_times": {"this_calculation": ["Our DFT code, r²SCAN DFPT Γ-point phonons, permittivity and Born charges with their ground state (22 atoms, 36 k-points, further k-points of its own for the field's response): 50 s on 16 vCPUs (AMD EPYC)."]}}